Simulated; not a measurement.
{"formula": "LiSrIn", "space_group": "Imma", "property": "electric field gradients and quadrupole couplings", "method": {"name": "r²SCAN", "program": "dft", "known_error": "In our tests on 74 crystals, 83 quadrupole couplings of various elements lay typically 10% from the measured ones, and within 25% four times in five, though small ones can be far off."}, "notes": ["The gradients are for atoms at rest. Vzz is the tensor's principal value of largest size. A coupling is the size of eQVzz/h, for the isotope's tabulated quadrupole moment Q (Stone, IAEA, INDC(NDS)-0833, 2021).", "Spin–orbit coupling is left out, which can move the gradients at and beside In. In our tests it moved some heavy elements' by next to nothing, and Bi's in Bi₂Se₃ by over half."], "caution": "Some of these results are doubtful; see the notes after them.", "structure": {"cell": {"a": 6.117, "b": 6.489, "c": 8.614}, "sites": [["Li", "4c", 0.25, 0.25, 0.25], ["Sr", "4e", 0, 0.25, 0.6283], ["In", "4a", 0, 0, 0]], "relaxed_in": "r²SCAN", "starting_structure": "a calculated one from the Alexandria database"}, "values": {"sites": {"Li": {"Vzz_1e21_V_per_m2": 0.16, "asymmetry": 0.03, "isotope": "7Li", "quadrupole_coupling_size_MHz": 0.159, "highest_NQR_line_MHz": 0.08}, "Sr": {"Vzz_1e21_V_per_m2": 1.8, "asymmetry": 0.5, "isotope": "87Sr", "quadrupole_coupling_size_MHz": 13.3, "highest_NQR_line_MHz": 2.17}, "In": {"Vzz_1e21_V_per_m2": 10.4, "asymmetry": 0.13, "Vzz_axis": "towards a neighbouring In", "isotope": "115In", "quadrupole_coupling_size_MHz": 194, "highest_NQR_line_MHz": 32.2}}}, "ground_state": {"method": "r²SCAN", "program": "dft", "energy_above_hull_meV_per_atom": 17, "magnetic_order": "none"}, "notes_on_the_results": {"notes": ["Among the atoms of In, Vzz lies along 2 different directions.", "By Löwdin's projections, In's p orbital along the axis of Vzz holds 0.68 electrons, and the two across it 0.95 each on average. These counts move charge from anions to cations, so they compare only between sites with like neighbours, and to about 0.03 electron. In our tests such counts followed large changes of a gradient, but not always those of about 10%.", "At Li and Sr, a coarser mesh of k-points may change the gradient by up to a quarter, or by 0.04 × 10²¹ V/m² where it is small.", "The remaining notes are on the crystal's structure and ground state.", "No moments are counted, by the atomic spheres and the net moment, but the run that gives the ground state's energy is spin-polarised, which the real crystal may not be. Its spin density's absolute value adds up to 0.09 μB per atom. Other results here may be for a state without spin."]}, "run_times": {"this_property": ["r²SCAN single point with electric field gradients, 2 runs (6 atoms): 8 s (1,152 k-points) and 9 s (2,400 k-points) on 16 vCPUs (Intel Xeon).", "r²SCAN single point (6 atoms, 8×8×8 k-mesh, spin-polarised): 59 s on 4 vCPUs (Intel Xeon).", "Together these used 8.5 vCPU-minutes."]}}